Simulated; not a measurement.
{"formula": "NiP2", "space_group": "C2/c", "property": "effective masses", "method": {"name": "r²SCAN without spin–orbit coupling or phonons, as the bare bands' conductivity masses, averaged over each edge's carriers at 300 K", "program": "The DFT code and BoltzTraP2 26.3.1", "known_error": "We have no test on the edges of a gap that may lie between d levels, whose masses depend strongly on the functional."}, "notes": ["A carrier's mass is the harmonic mean over directions.", "The distance to the next band is the least at one k-point, among the states within 0.1 eV of the edge.", "Coordinates of k are in the reciprocal axes of the conventional cell.", "The remaining notes are on the crystal's structure and ground state.", "A real form can lie above another if it is made at high pressure or temperature. DFT can also misrank two forms, as r²SCAN puts rutile above anatase, and hcp Co above bcc."], "caution": "Some of these results are doubtful; see the notes after them.", "structure": {"cell": {"a": 6.472, "b": 5.574, "c": 5.596, "beta": 119.16}, "sites": [["Ni", "4c", 0.25, 0.25, 0], ["P", "8f", 0.1953, 0.115, 0.3332]], "relaxed_in": "r²SCAN", "starting_structure": "a measured one from the Crystallography Open Database"}, "values": {"electron_mass_mₑ": 0.2, "electron_masses_by_direction_mₑ": {"at 11° from a": 0.086, "at 11° from the normal to the ab plane": 0.5, "along b": 0.75}, "electron_density_of_states_mass_mₑ": 0.49, "effective_density_of_conduction_states_at_300_K_per_cm3": 8.7e+18, "conduction_bottom_at": "near k = (0.5, 0, −0.62)", "distance_to_the_next_conduction_band_eV": 0.79, "hole_mass_mₑ": 0.59, "hole_masses_by_direction_mₑ": {"at 2° from the normal to the bc plane": 0.22, "at 2° from c": 3.5, "along b": 4.7}, "hole_density_of_states_mass_mₑ": 4.8, "effective_density_of_valence_states_at_300_K_per_cm3": 2.6e+20, "valence_top_at": "near k = (0.45, 0.22, −0.44)", "distance_to_the_next_valence_band_eV": 0.48}, "ground_state": {"method": "r²SCAN", "program": "dft", "energy_above_hull_meV_per_atom": 20, "magnetic_order": "none"}, "notes_on_the_results": {"notes": ["HSE06 puts the valence top near k = (0.46, 0.4, −0.43), so the holes' masses may differ from these.", "The gap of these bands, 0.49 eV, is well under HSE06's with spin–orbit coupling, 1.20, but HSE06 can overstate the gaps of such compounds, so either may be the nearer.", "The remaining notes are on the crystal's structure and ground state.", "The crystal lies 20 meV per atom above another structure of this formula, one built by analogy with a form of CoP₂, in space group Pnnm.", "In r²SCAN, a gap as narrow as this crystal's is often half the real one, or less."]}, "run_times": {"this_property": ["r²SCAN single point with band energies, 6 runs (6 atoms, 240 k-points): from 5 s (bands at 1 k-point) to 15 s (bands at 258 k-points) on 4 vCPUs (AMD EPYC), summing to 62 s.", "BoltzTraP2, band interpolation and Boltzmann transport (6 atoms, 3 bands, 671 irreducible k-points): 11 s on 4 vCPUs (Intel Xeon).", "Together these used 4.9 vCPU-minutes."]}}